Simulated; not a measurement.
{"formula": "Ca2FeO3Cl", "space_group": "P4/nmm", "property": "effective masses", "method": {"name": "r²SCAN+U without spin–orbit coupling or phonons, as the bare bands' conductivity masses, averaged over each edge's carriers at 300 K", "program": "The DFT code and BoltzTraP2 26.3.1"}, "notes": ["A carrier's mass is the harmonic mean over directions.", "The distance to the next band is the least at one k-point, among the states within 0.1 eV of the edge.", "The masses are averaged over magnetic domains.", "The moments are held in their order, which a real crystal may have lost at 300 K. Another order, even of nearly the same energy, can halve or double a heavy mass.", "Values are capped at 50 mₑ. A heavier mass is only rough, and the interpolation's noise can make it far too light.", "These masses can depend strongly on the U, and with the same U two codes differed by a quarter in one of our tests. Real carriers in such a crystal may hop as small polarons, which are left out.", "The remaining notes are on the crystal's structure and ground state.", "In our tests on oxides, the gap in r²SCAN with a U missed measured ones by 0.5 eV on average, and was about as often too wide as too narrow.", "r²SCAN+U can choose the wrong magnetic order, or give one to a crystal that really has none."], "caution": "Some of these results are doubtful; see the notes after them.", "structure": {"origin_choice": 2, "cell": {"a": 3.831, "c": 13.763}, "sites": [["Ca", "2c", 0.25, 0.25, 0.0934], ["Ca", "2c", 0.25, 0.25, 0.3376], ["Fe", "2c", 0.25, 0.25, 0.7945], ["O", "2c", 0.25, 0.25, 0.932], ["O", "4f", 0.75, 0.25, 0.2302], ["Cl", "2c", 0.25, 0.25, 0.5791]], "relaxed_in": "r²SCAN+U (U = 2.5 eV on Fe)", "starting_structure": "a measured one from the Crystallography Open Database"}, "values": {"electron_mass_mₑ": 19, "electron_masses_by_direction_mₑ": {"in the ab plane": 13, "along c": "over 50"}, "electron_density_of_states_mass_mₑ": 15, "effective_density_of_conduction_states_at_300_K_per_cm3": 1.4e+21, "distance_to_the_next_conduction_band_of_its_spin_eV": 0.0, "hole_mass_mₑ": 1.4, "hole_masses_by_direction_mₑ": {"in the ab plane": 0.92, "along c": "over 50"}, "hole_density_of_states_mass_mₑ": 3.7, "effective_density_of_valence_states_at_300_K_per_cm3": 1.8e+20, "distance_to_the_next_valence_band_of_its_spin_eV": 0.0}, "ground_state": {"method": "r²SCAN+U", "program": "dft", "energy_above_hull_meV_per_atom": 6, "magnetic_order": "antiferromagnetic"}, "notes_on_the_results": {"notes": ["Electrons: 13.0 mₑ in the ab plane and over 2000 along c, with a harmonic mean of 19.4. Their density-of-states mass, with all bands and valleys, is 14.7 mₑ. At the edge's own wavevector, the next band of its spin lies 0.08 eV higher. Among the states within 0.1 eV of the edge, that vertical distance falls to zero.", "Holes: 0.92 mₑ in the ab plane and 120 along c, with a harmonic mean of 1.38. Their density-of-states mass, with all bands and valleys, is 3.72 mₑ. At the edge's own wavevector, the next band of its spin lies 0.03 eV lower. Among the states within 0.1 eV of the edge, that vertical distance falls to zero.", "The magnetic cell is twice as large as the crystal's primitive cell. That folds the bands, so the next band can be the same one, brought from another wavevector."], "on_the_method": {"known_error": "We have no test on magnets or on bands as narrow as its electrons', whose masses depend strongly on the functional and the U, and whose real carriers often hop as small polarons."}}, "run_times": {"this_property": ["r²SCAN+U single point with band energies, 5 runs (28 atoms, 100 k-points, spin-polarised): from 35 s (bands at 38 k-points) to 2.2 min (bands at 320 k-points) on 16 vCPUs (AMD EPYC), summing to 6.3 min.", "BoltzTraP2, band interpolation and Boltzmann transport (28 atoms, 18 bands, 430 irreducible k-points): 7 s on 4 vCPUs (AMD EPYC).", "Together these used 1.7 vCPU-hours."]}}